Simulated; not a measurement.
{"formula": "ZrMnGe", "space_group": "Pnma", "property": "Bader charges", "method": {"name": "r²SCAN, with Bader's analysis of the density", "program": "our DFT code", "known_error": "In our tests on over 100 crystals, our DFT code's and VASP's mean charges of an element differed by 0.01 e in the median, and by about 0.3 e at most, in perchlorates, where our DFT code's match a calculation with all the electrons."}, "notes": ["A Bader charge is not an oxidation state: in a salt it's usually smaller, and in an alloy it also counts how the atoms share the space.", "Our own script averages the atoms' charges, and gives any maximum of the density on a bond between two like atoms of a non-metal or metalloid to those atoms.", "Electrons between the atoms, as in an electride, count as an atom's unless the density has a maximum there.", "The remaining notes are on the crystal's structure and ground state.", "A real form can lie above another if it is made at high pressure or temperature. DFT can also misrank two forms, as r²SCAN puts rutile above anatase, and hcp Co above bcc.", "r²SCAN can give a metal moments that are too large, or that the real one lacks, and can choose the wrong order.", "r²SCAN's large moments on Mn made several metals' volumes over 5% too large in our tests."], "caution": "The crystal's structure or ground state is in some doubt; see the notes after the results.", "values": {"mean_charges_e": {"Zr": 1.39, "Mn": 0.16, "Ge": -1.55}, "mean_basin_volumes_Å3": {"Zr": 15.3, "Mn": 14.4, "Ge": 21.5}}, "structure": {"cell": {"a": 6.646, "b": 3.912, "c": 7.876}, "sites": [["Zr", "4c", 0.0257, 0.25, 0.1756], ["Mn", "4c", 0.1447, 0.25, 0.5606], ["Ge", "4c", 0.268, 0.25, 0.8712]], "relaxed_in": "r²SCAN", "starting_structure": "a calculated one from the Materials Project"}, "ground_state": {"method": "r²SCAN", "program": "our DFT code", "energy_above_hull_meV_per_atom": 6, "magnetic_order": "antiferromagnetic"}, "notes_on_the_results": {"notes": ["The remaining notes are on the crystal's structure and ground state.", "The crystal lies 6 meV per atom above another structure of this formula, one built by analogy with a form of HfMnGe, in space group P-62m.", "Against the structure on which the magnetic orders were first compared, the lowest one's relaxation strains the crystal by up to 1.9% and shifts atoms by up to 0.09 Å."]}, "run_times": {"this_property": ["Our DFT code, r²SCAN single point with Bader charges (12 atoms, 450 k-points, spin-polarised): 63 s on 16 vCPUs (AMD EPYC)."]}}